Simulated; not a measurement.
{"formula": "SbSCl9", "space_group": "C2/m", "property": "band gap", "method": {"name": "HSE06, without phonons or spin–orbit coupling, but for the values that name the coupling", "program": "dft", "known_error": ""}, "notes": ["The change that spin–orbit coupling makes to the gap is from HSE06 made self-consistent with it."], "values": {"band_gap_eV": 2.95, "gap_type": "direct", "valence_top_at": "Γ", "conduction_bottom_at": "Γ", "least_direct_gap_eV": 2.95, "band_gap_with_spin_orbit_eV": 2.94, "least_direct_gap_with_spin_orbit_eV": 2.94}, "structure": {"cell": {"a": 12.341, "b": 7.74, "c": 13.788, "beta": 108.19}, "sites": [["Sb", "2a", 0, 0, 0], ["Sb", "2d", 0, 0.5, 0.5], ["S", "4i", 0.1513, 0, 0.7173], ["Cl", "4g", 0, 0.3042, 0], ["Cl", "4i", 0.0358, 0, 0.1821], ["Cl", "4i", 0.2031, 0, 0.0314], ["Cl", "4i", 0.2123, 0, 0.5989], ["Cl", "4i", 0.3005, 0, 0.409], ["Cl", "8j", 0.0318, 0.281, 0.3889], ["Cl", "8j", 0.2303, 0.1997, 0.8019]], "relaxed_in": "r²SCAN+rVV10", "starting_structure": "a calculated one from the Materials Project"}, "ground_state": {"method": "r²SCAN+rVV10", "program": "dft", "energy_above_hull_meV_per_atom": 0, "band_gap_eV": 2.06, "band_gap_with_spin_orbit_eV": 2.06, "magnetic_order": "none"}, "run_times": {"this_property": ["HSE06 single point with band energies (22 atoms, 18 k-points, bands at 4 k-points): 29 s on 32 vCPUs (AMD EPYC).", "HSE06 single point (22 atoms, 9 k-points): 10 s on 16 vCPUs (AMD EPYC).", "HSE06+SOC single point (22 atoms, 9 k-points): 60 s on 16 vCPUs (AMD EPYC).", "Together these used 34 vCPU-minutes."]}}